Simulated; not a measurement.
{"formula": "Nd5O4(TeO3)2Cl3", "space_group": "C2/m", "property": "elastic stiffness", "method": {"name": "r²SCAN, from the stresses under strains of about 1% with the atoms relaxed, at 0 K", "program": "our DFT code", "known_error": "In our tests of r²SCAN on semiconductors and insulators without moments, the bulk modulus was typically 6% from the measured one (167 crystals), and the shear modulus 4%, mostly too high (57)."}, "notes": ["The constants are the independent ones, in Voigt's notation, with x along a and y in the plane of a and b.", "The first three moduli are a polycrystal's, as Hill's means of Reuss's and Voigt's bounds, and they give the sound speeds and the Debye temperature. The hydrostatic bulk modulus is a single crystal's, in the limit of zero pressure. The minimum conductivity is Cahill's estimate of what vibrations alone would carry in the same solid fully disordered, at high temperature, and isn't the crystal's.", "An elastically stable crystal can still have unstable vibrations.", "With 4f held in the core, any softening from those electrons' order or their response to a strain is left out. In our tests on 19 such crystals of trivalent lanthanides, eight of them elements, the bulk modulus was typically 4% from the measured one.", "The values leave out spin–orbit coupling.", "The remaining notes are on the crystal's structure and ground state.", "Nd is calculated as trivalent, with its 4f electrons held in the core, so their moment and levels are left out. Its PAW file is pslibrary's, regenerated with an added f projector that was set by agreement with VASP.", "The gap in r²SCAN is usually too narrow, but the 4f levels that are left out, above all Pr's and Tb's, can really lie inside a wide gap, and make the real one narrower still.", "The ground state's values with spin–orbit coupling are our DFT code's without it, plus the changes that VASP finds in r²SCAN, since our DFT code can't add it with our PAW files that hold 4f electrons in the core."], "caution": "Some of these results are doubtful; see the notes after them.", "values": {"bulk_modulus_GPa": 59.2, "shear_modulus_GPa": 27.6, "young_modulus_GPa": 71.6, "poisson_ratio": 0.3, "elastically_stable": true, "elastic_constants_GPa": {"C11": 145, "C12": 67.3, "C13": 26.5, "C22": 145, "C23": 22.9, "C33": 86.1, "C44": 14.2, "C55": 17.4, "C66": 44.2, "C15": -4.4, "C25": -8.1, "C35": -16.5, "C46": -5.1}, "density_g_per_cm3": 5.6, "hydrostatic_bulk_modulus_GPa": 50.7, "bulk_modulus_bounds_GPa": [50.7, 67.8], "shear_modulus_bounds_GPa": [22.6, 32.5], "universal_anisotropy_index": 2.5, "bulk_over_shear_modulus": 2.15, "young_moduli_along_x_y_z_GPa": [111, 112, 66.8], "linear_compressibilities_along_x_y_z_per_TPa": [3.08, 4.33, 12.3], "longitudinal_sound_speed_km_per_s": 4.14, "transverse_sound_speed_km_per_s": 2.22, "mean_sound_speed_km_per_s": 2.48, "debye_temperature_K": 279, "minimum_lattice_thermal_conductivity_W_per_m_K": 0.68}, "structure": {"cell": {"a": 12.762, "b": 5.668, "c": 10.196, "beta": 90.32}, "sites": [["Nd", "2a", 0, 0, 0], ["Nd", "4i", 0.2908, 0, 0.1052], ["Nd", "4i", 0.3985, 0, 0.7684], ["Te", "4i", 0.0854, 0, 0.6733], ["Cl", "2d", 0, 0.5, 0.5], ["Cl", "4i", 0.1624, 0, 0.3491], ["O", "4i", 0.2246, 0, 0.7192], ["O", "8j", 0.052, 0.2415, 0.7957], ["O", "8j", 0.1456, 0.2534, 0.058]], "relaxed_in": "r²SCAN", "starting_structure": "a calculated one from the Materials Project"}, "ground_state": {"method": "r²SCAN", "program": "our DFT code", "energy_above_hull_meV_per_atom": 0, "magnetic_order_without_4f_moments": "none"}, "notes_on_the_results": {"notes": ["The crystal is so anisotropic that its polycrystal's shear modulus, and what follows from that, is only a rough guide."]}, "run_times": {"this_property": ["Our DFT code, r²SCAN relaxation in a fixed cell for the elastic constants, 9 runs (20 atoms, 60 k-points): from 19 s (4 steps) to 42 s (6 steps) on 16 vCPUs (AMD EPYC), summing to 4.8 min."]}}